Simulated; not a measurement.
{"series": "The ions of MMe3(SiMe3), in the gas", "what_changes": "the central atom, M", "about": "These values are gathered from the members' own records, and the series may have further members that aren't given here. A pair of members is compared in the methods that have both. The methods disagree on it if two put it in opposite orders, each by more than any stated margin, and it's otherwise too close to tell if one is within that margin. Signs are counted likewise. A percentage is null where the mean size is within the margin. Agreement between methods doesn't show that they're right.", "quantities": [{"quantity": "the vertical ionisation energy, in eV", "methods_and_checks": ["Single points in PySCF, in a triple-zeta basis with diffuse functions (quadruple zeta for CCSD(T)), on ωB97X-D3(BJ) structures, with a shared spin–orbit shift and, unless the value is vertical, zero-point energy. A member may never have been made. The check that follows covers only the members that are marked as within it. On 58 measured vertical ionisation energies of main-group molecules (all closed-shell, and mostly halides, hydrides and organics), ωB97M-V is off by a mean of 0.14 eV (1.3%), which passes the limit of 3% that was set beforehand, as do its trends."], "members": [{"member": "Si2Me6", "ωB97M-V": 8.66, "PBE0-D3(BJ)": 8.44, "r²SCAN-D4": 8.31, "B2GP-PLYP-D3(BJ)": 8.61, "CCSD(T)": 8.78}, {"member": "GeMe3(SiMe3)", "ωB97M-V": 8.6, "PBE0-D3(BJ)": 8.39, "r²SCAN-D4": 8.28, "B2GP-PLYP-D3(BJ)": 8.56}, {"member": "SnMe3(SiMe3)", "ωB97M-V": 8.41, "PBE0-D3(BJ)": 8.2, "r²SCAN-D4": 8.08, "B2GP-PLYP-D3(BJ)": 8.35}], "agreement": {"margin": 0.05, "all methods": {"on_each_member's_sign": {"agree": 3, "disagree": 0}, "on_each_pair's_order": {"agree": 2, "disagree": 0, "too_close_to_tell": 1}}, "PBE0-D3(BJ) against ωB97M-V": {"on_each_member's_sign": {"agree": 3, "disagree": 0}, "on_each_pair's_order": {"agree": 2, "disagree": 0, "too_close_to_tell": 1}, "mean_difference": -0.213, "mean_absolute_difference_as_percent_of_the_mean_size": 2.5, "mean_absolute_difference_in_changes_between_members_as_percent_of_their_mean_size": 4.0}, "r²SCAN-D4 against ωB97M-V": {"on_each_member's_sign": {"agree": 3, "disagree": 0}, "on_each_pair's_order": {"agree": 2, "disagree": 0, "too_close_to_tell": 1}, "mean_difference": -0.333, "mean_absolute_difference_as_percent_of_the_mean_size": 3.9, "mean_absolute_difference_in_changes_between_members_as_percent_of_their_mean_size": 12.0}, "B2GP-PLYP-D3(BJ) against ωB97M-V": {"on_each_member's_sign": {"agree": 3, "disagree": 0}, "on_each_pair's_order": {"agree": 2, "disagree": 0, "too_close_to_tell": 1}, "mean_difference": -0.05, "mean_absolute_difference_as_percent_of_the_mean_size": 0.6, "mean_absolute_difference_in_changes_between_members_as_percent_of_their_mean_size": 8.0}}}, {"quantity": "the adiabatic ionisation energy, in eV", "methods_and_checks": ["Single points in PySCF, in a triple-zeta basis with diffuse functions (quadruple zeta for CCSD(T)), on ωB97X-D3(BJ) structures, with a shared spin–orbit shift and, unless the value is vertical, zero-point energy. A member may never have been made. Each ion has the lowest form that any start reached. Other isomers weren't searched for, and may lie lower. The check that follows covers only the members that are marked as within it. On 34 measured adiabatic ionisation energies of main-group molecules (mostly small hydrides, halides and alkyls, and none of Ga, In, Sn or Zn), ωB97M-V is off by a mean of 0.16 eV (1.6%), which passes the limit of 3% that was set beforehand, as do its trends."], "members": [{"member": "Si2Me6", "ωB97M-V": 7.79, "PBE0-D3(BJ)": 7.58, "r²SCAN-D4": 7.49, "B2GP-PLYP-D3(BJ)": 7.72, "CCSD(T)": 7.87}, {"member": "GeMe3(SiMe3)", "ωB97M-V": 7.75, "PBE0-D3(BJ)": 7.57, "r²SCAN-D4": 7.5, "B2GP-PLYP-D3(BJ)": 7.7}, {"member": "SnMe3(SiMe3)", "ωB97M-V": 7.6, "PBE0-D3(BJ)": 7.41, "r²SCAN-D4": 7.35, "B2GP-PLYP-D3(BJ)": 7.54}], "agreement": {"margin": 0.05, "all methods": {"on_each_member's_sign": {"agree": 3, "disagree": 0}, "on_each_pair's_order": {"agree": 2, "disagree": 0, "too_close_to_tell": 1}}, "PBE0-D3(BJ) against ωB97M-V": {"on_each_member's_sign": {"agree": 3, "disagree": 0}, "on_each_pair's_order": {"agree": 2, "disagree": 0, "too_close_to_tell": 1}, "mean_difference": -0.193, "mean_absolute_difference_as_percent_of_the_mean_size": 2.5, "mean_absolute_difference_in_changes_between_members_as_percent_of_their_mean_size": 15.8}, "r²SCAN-D4 against ωB97M-V": {"on_each_member's_sign": {"agree": 3, "disagree": 0}, "on_each_pair's_order": {"agree": 2, "disagree": 0, "too_close_to_tell": 1}, "mean_difference": -0.267, "mean_absolute_difference_as_percent_of_the_mean_size": 3.5, "mean_absolute_difference_in_changes_between_members_as_percent_of_their_mean_size": 26.3}, "B2GP-PLYP-D3(BJ) against ωB97M-V": {"on_each_member's_sign": {"agree": 3, "disagree": 0}, "on_each_pair's_order": {"agree": 2, "disagree": 0, "too_close_to_tell": 1}, "mean_difference": -0.06, "mean_absolute_difference_as_percent_of_the_mean_size": 0.8, "mean_absolute_difference_in_changes_between_members_as_percent_of_their_mean_size": 10.5}}}, {"quantity": "the peak of the total cross section for ionisation by electrons, in Å²", "methods_and_checks": ["The binary-encounter-Bethe (BEB) model, on PySCF's Hartree–Fock orbitals with its threshold moved to DFT's ionisation energy, or on G₀W₀'s levels from ωB97X-D3(BJ). Both have core potentials beyond Ne. On 13 measured peak cross sections of main-group molecules (etchants, CO2 and halides of Si, Ga, Ge and Sn), BEB on Hartree–Fock's levels is off by a mean of 1.54 Å² (20.6%), and it misses the limits that were set beforehand (20% in values, 50% in their differences, and 85% of those with the right sign). On those 13, BEB on G₀W₀'s levels is off by 22.7%, and misses the limits too. On 7 more (alcohols, oxides of nitrogen and C2H2), which are too few to judge, the two are off by 12.5% and 20.6%, or 16.1% and 19.5% with a rough value for SiMe4."], "members": [{"member": "Si2Me6", "BEB on Hartree–Fock's levels": 24.2, "BEB on G₀W₀'s levels": 27.0}, {"member": "GeMe3(SiMe3)", "BEB on Hartree–Fock's levels": 24.5, "BEB on G₀W₀'s levels": 27.3}, {"member": "SnMe3(SiMe3)", "BEB on Hartree–Fock's levels": 25.1, "BEB on G₀W₀'s levels": 28.0}], "agreement": {"BEB on G₀W₀'s levels against BEB on Hartree–Fock's levels": {"on_each_member's_sign": {"agree": 3, "disagree": 0}, "on_each_pair's_order": {"agree": 3, "disagree": 0}, "mean_difference": 2.83, "mean_absolute_difference_as_percent_of_the_mean_size": 11.5, "mean_absolute_difference_in_changes_between_members_as_percent_of_their_mean_size": 11.1}}}, {"quantity": "the mean static electronic polarisability, in Å³", "methods_and_checks": ["ωB97M-V without its VV10 term, in PySCF, with all electrons in x2c-TZVPPall and diffuse functions. The polarisability is the electronic part alone, from the dipole in small static fields. The check that follows covers only the members that are marked as within it. On 16 measured polarisabilities (of hydrides, halides, three metallocenes and OsO4), ωB97M-V is off by a mean of 0.31 Å³ (3.6%), which passes the limit of 6% that was set beforehand, as do its trends."], "members": [{"member": "Si2Me6", "ωB97M-V": 19.6}, {"member": "GeMe3(SiMe3)", "ωB97M-V": 20.3}, {"member": "SnMe3(SiMe3)", "ωB97M-V": 21.9}]}]}